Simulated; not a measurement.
{"formula": "AuAsS", "space_group": "Pca2_1", "property": "lattice thermal conductivity", "of": {"temperature_K": 600}, "method": {"name": "the phonons' Boltzmann equation with three-phonon, four-phonon and isotope scattering, and wave-like tunnelling between branches, on forces from r²SCAN+rVV10", "program": "The DFT code, phono3py 4.13 and FourPhonon 1.3, with our own scripts for the force constants", "known_error": "In our test of r²SCAN+rVV10 near 300 K on 14 crystals of layers or chains, and none of molecules, it was typically a factor of 1.4 from the measured value, and mostly too high."}, "notes": ["The crystal is taken as perfectly ordered, and any mixing of its elements on one kind of site, as in a solid solution, would usually lower the conductivity, and greatly if their masses differ widely.", "The conductivity is a mean over directions, for the perfect lattice as it is at 0 K, whether or not that survives to this temperature.", "The force constants were fitted to the forces in 118 randomly displaced supercells, with Born charges found by perturbation theory with r²SCAN.", "Across weak bonds the value is the least sure: in three layered crystals, other random supercells moved it by 11 to 24%, and the ratio of the best direction to the worst by up to 37%.", "The strongest bonds set the cubic forces' share, which says little of a loosely held atom.", "The carriers' medians are weighted by the heat that each mode carries, and that of the free path needn't be the product of the other two. These medians follow whichever modes still carry the heat, so more scattering can raise them.", "The carriers' speed along a direction is only its part that way, and the figures that name no direction are of the mean.", "Branches are counted from the lowest at each wavevector.", "The phonons' mesh has 693 wavevectors, and a listed mode's share of the heat is that of all its equivalent wavevectors together. The modes nearest Γ also stand for the longer waves that the mesh misses, so their shares, and those of the lowest frequencies, depend on the mesh. The four-phonon rates are sampled at random, so the lifetime and share of a mode that is scattered mostly that way can be far off.", "Tunnelling between branches is in the conductivity, and is left out of the shares of the heat and of the medians.", "The grains' walls are taken to scatter every phonon. The values by axis within one grain include tunnelling.", "Wavevectors q are in the reciprocal axes of the conventional cell.", "The values leave out spin–orbit coupling."], "caution": "Some of these results are doubtful; see the notes after them.", "structure": {"cell": {"a": 7.948, "b": 5.825, "c": 5.666}, "sites": [["Au", "4a", 0.0016, 0.2494, 0], ["As", "4a", 0.0988, 0.1393, 0.4011], ["S", "4a", 0.0871, 0.6406, 0.1033]], "relaxed_in": "r²SCAN+rVV10", "starting_structure": "a calculated one from the Alexandria database"}, "values": {"conductivity_W_per_m_K": 5.8, "conductivity_by_axis_W_per_m_K": {"a": 0.89, "b": 9.0, "c": 7.4}, "isotopically_pure_conductivity_W_per_m_K": 5.8, "conductivity_in_100_nm_grains_W_per_m_K": 3.6, "conductivity_by_axis_within_one_100_nm_grain_W_per_m_K": {"a": 0.54, "b": 5.6, "c": 4.6}, "frequency_below_which_heat_is_carried_in_100_nm_grains_cm-1": {"50%": 46, "90%": 95}, "percent_of_heat_by_the_lowest_three_branches_in_100_nm_grains": 35, "lattice_thermal_diffusivity_mm2_per_s": 3.1, "isochoric_heat_capacity_MJ_per_m3_K": 1.86, "heat_carriers": {"median_free_path_nm": 46, "median_speed_km_per_s": 2.1, "median_lifetime_ps": 22, "percent_of_heat_capacity_that_carries_half_the_heat": 1.6}, "heat_carriers_along_the_best_direction": {"median_speed_km_per_s": 2.0, "median_lifetime_ps": 20, "percent_of_heat_capacity_that_carries_half_the_heat": 1.0}, "heat_carriers_along_the_worst_direction": {"median_speed_km_per_s": 1.0, "median_lifetime_ps": 40, "percent_of_heat_capacity_that_carries_half_the_heat": 0.2}, "frequency_below_which_heat_is_carried_cm-1": {"50%": 36, "90%": 82}, "percent_of_heat_by_frequency_cm-1": {"0 to 20": 13, "20 to 30": 16, "30 to 40": 28, "40 to 50": 11, "50 to 60": 6, "60 to 70": 8, "70 to 80": 7, "80 to 90": 4, "90 to 100": 4, "over 100": 4}, "percent_of_heat_by_branch": {"1": 12, "2": 20, "3": 11, "4": 18, "5": 12, "6": 7, "7 to 36": 20}, "modes_that_carry_the_most_heat": [{"branch": 4, "at": "q = (1/7, 1/9, 1/11)", "equivalent_wavevectors": 8, "frequency_cm-1": 36, "speed_km_per_s": 4.0, "lifetime_ps": 40, "percent_of_heat": 3.1}, {"branch": 4, "at": "q = (1/7, 1/9, 0)", "equivalent_wavevectors": 4, "frequency_cm-1": 31, "speed_km_per_s": 4.3, "lifetime_ps": 49, "percent_of_heat": 2.4}, {"branch": 3, "at": "q = (0, 0, 1/11)", "equivalent_wavevectors": 2, "frequency_cm-1": 23, "speed_km_per_s": 4.2, "lifetime_ps": 93, "percent_of_heat": 2.2}, {"branch": 2, "at": "q = (0, 1/9, 0)", "equivalent_wavevectors": 2, "frequency_cm-1": 15, "speed_km_per_s": 2.4, "lifetime_ps": 220, "percent_of_heat": 2.1}, {"branch": 2, "at": "q = (1/7, 0, 1/11)", "equivalent_wavevectors": 4, "frequency_cm-1": 14, "speed_km_per_s": 2.3, "lifetime_ps": 150, "percent_of_heat": 2.0}, {"branch": 4, "at": "q = (0, 1/9, 0)", "equivalent_wavevectors": 2, "frequency_cm-1": 31, "speed_km_per_s": 4.7, "lifetime_ps": 52, "percent_of_heat": 2.0}, {"branch": 4, "at": "q = (0, 1/9, 1/11)", "equivalent_wavevectors": 4, "frequency_cm-1": 35, "speed_km_per_s": 4.2, "lifetime_ps": 39, "percent_of_heat": 1.9}, {"branch": 2, "at": "q = (1/7, 1/9, 1/11)", "equivalent_wavevectors": 8, "frequency_cm-1": 25, "speed_km_per_s": 2.8, "lifetime_ps": 51, "percent_of_heat": 1.9}], "heat_capacity_weighted_anharmonic_linewidth_percent_of_frequency": 2.1, "cubic_forces_at_classical_thermal_displacements_percent_of_harmonic": 23, "four_phonon_percent_of_heat_carrying_phonons_scattering": 19, "tunnelling_percent_of_conductivity": 1}, "ground_state": {"method": "r²SCAN+rVV10", "program": "dft", "energy_above_hull_meV_per_atom": 5, "magnetic_order": "none"}, "notes_on_the_results": {"notes": ["The conductivity would be 31% higher without four-phonon scattering, and 5% lower in the relaxation-time approximation.", "Our own correction for the longest sound waves, which phono3py's mesh samples poorly, gives 10% of the conductivity.", "By the fitted force constants, the lowest optical mode at Γ is 21 cm⁻¹, moving the atoms mostly along b, with 67% of its kinetic energy on Au and 24% on As; and the lowest mode of the waves that double the cell, at q = (1/2, 0, 0), is 15 cm⁻¹, moving the atoms mostly along b, with 65% of its kinetic energy on Au, 25% on As and 10% on S. Under 40 cm⁻¹ the fit can be off by tens of cm⁻¹, and can hide a weak instability. A mode can be low because its atoms are heavy, so these shares needn't show which atom is held most loosely.", "A separate calculation of its harmonic spectrum, by frozen waves, found no imaginary mode at its own wavevectors.", "The remaining notes are on the crystal's structure and ground state.", "At its size, the gap in r²SCAN+rVV10 is typically 20 to 40% too narrow, by our tests, and can be under half the real one."]}, "run_times": {"this_property": ["Drawing of randomly displaced supercells: 2 s on 4 vCPUs (Intel Xeon).", "r²SCAN+rVV10 single point, 116 runs: from 7 s (36 atoms, 12 k-points) to 31 s (60 atoms, 12 k-points) on 16 vCPUs, summing to 26 min.", "r²SCAN+rVV10 single point, 6 runs (36 atoms, 6 k-points): 12 to 14 s each on 4 vCPUs (AMD EPYC), summing to 75 s.", "r²SCAN DFPT permittivity and Born charges with their ground state (12 atoms, 96 k-points, further k-points of its own for the field's response): 5.2 min on 4 vCPUs (Intel Xeon Platinum 8488C).", "phono3py and FourPhonon, phonon Boltzmann transport with three-phonon scattering and randomly sampled four-phonon processes, after a fit of force constants to given forces (12 atoms, 693 three-phonon q-points): 5.9 min on 16 vCPUs (AMD EPYC).", "Together these used 9.0 vCPU-hours."]}}